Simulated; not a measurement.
{"formula": "Y3Au5", "space_group": "P-62m", "property": "electric field gradients and quadrupole couplings", "method": {"name": "r²SCAN", "program": "dft", "known_error": "These runs use's own PAW data, which differ from the ground state's."}, "notes": ["The gradients are for atoms at rest. Vzz is the tensor's principal value of largest size. A coupling is the size of eQVzz/h, for the isotope's tabulated quadrupole moment Q (Stone, IAEA, INDC(NDS)-0833, 2021). A site's number counts its element's sites in the structure's order.", "Spin–orbit coupling is left out, which can move the gradients at and beside Au. In our tests it moved some heavy elements' by next to nothing, and Bi's in Bi₂Se₃ by over half."], "caution": "Some of these results are doubtful; see the notes after them.", "values": {"sites": {"Y": {"Vzz_1e21_V_per_m2": 4.56, "asymmetry": 0.05}, "Au1": {"Vzz_1e21_V_per_m2": 22.3, "asymmetry": 0.0, "Vzz_axis": "along c", "isotope": "197Au", "quadrupole_coupling_size_MHz": 295, "highest_NQR_line_MHz": 147}, "Au2": {"Vzz_1e21_V_per_m2": 36.0, "asymmetry": 0.17, "Vzz_axis": "along c", "isotope": "197Au", "quadrupole_coupling_size_MHz": 476, "highest_NQR_line_MHz": 239}}}, "structure": {"cell": {"a": 7.376, "c": 3.752}, "sites": [["Y", "3f", 0.3804, 0, 0], ["Au", "2d", "1/3", "2/3", 0.5], ["Au", "3g", 0.7692, 0, 0.5]], "relaxed_in": "r²SCAN", "starting_structure": "a calculated one from the Alexandria database"}, "ground_state": {"method": "r²SCAN", "program": "dft", "energy_above_hull_meV_per_atom": 52, "magnetic_order": "none"}, "notes_on_the_results": {"notes": ["By Löwdin's projections in the DFT code, Au1's d orbitals hold 9.58 electrons, and dxy + dx²−y² − (dxz + dyz)/2 − dz² is +0.01, with z along the axis of Vzz; Au2's d orbitals hold 9.66 electrons, and dxy + dx²−y² − (dxz + dyz)/2 − dz² is −0.02, with z along the axis of Vzz. These counts move charge from anions to cations, so they compare only between sites with like neighbours, and to about 0.03 electron. A positive imbalance makes Vzz more positive, but uneven p orbitals, which aren't counted, often outweigh it.", "The gradient at Au1 and Au2 is less sure than the known error says. Those of linear gold(I) were 11 to 38% too small, and those of square-planar gold(III) up to 1.9 mm/s off, most of all where the measured one is near zero.", "At Y, a coarser mesh of k-points may change the gradient by up to a quarter, or by 0.04 × 10²¹ V/m² where it is small."]}, "run_times": {"this_property": ["r²SCAN single point with electric field gradients (8 atoms, 2,662 k-points): 2.4 min on 4 vCPUs (Intel Xeon).", "r²SCAN single point with electric field gradients on a coarser k-mesh as a check (8 atoms, 1,377 k-points): 44 s on 4 vCPUs (Intel Xeon).", "r²SCAN single point (8 atoms, 637 k-points): 28 s on 4 vCPUs (AMD EPYC).", "Together these used 15 vCPU-minutes."]}}